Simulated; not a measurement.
{"formula": "Ca2PdGa3", "space_group": "P6_3/mmc", "property": "orbital make-up of the electronic states", "method": {"name": "r²SCAN, with Löwdin's projections of the states", "program": "our DFT code", "known_error": "In our tests on 61 crystals, our DFT code and VASP agreed within 0.05 eV on a centre and 1 point on a share nine times in ten, but another choice of orbitals often changes a share by 10 to 60% of itself, and typically moves a centre by 0.1 eV, or by 0.3 for an early metal's d and 0.7 for a metal's p."}, "notes": ["Our DFT code projects the states on free atoms' orbitals, made orthogonal by Löwdin's method, and our own script averages over energy, so counts and shares are approximate.", "A shell's centre is the mean energy of the middle 80% of its filled states, over all its element's atoms, and its marks are the means around their 10% and 90% points. Its count includes its share of the bonds, so a formally empty shell has one too.", "Energies are from the Fermi level, and states are counted down to −12 eV, or −17 for Ga 4s and Ga 4p. A shell may have gaps between its marks, so its centre is a mean and needn't be a level. Weight in a distant band can pull a mark far out, and the centre too.", "Densities of states are of both spins, and are converged to about 5%, except beside narrow peaks and in dips. Those at the Fermi level are averaged over about 0.1 eV, so beside a steep edge they take in its tail.", "The rest of the states lies in shells that aren't named, such as most elements' outer s, or in no orbital, as between the atoms. Most metals' empty p shells aren't projected on, so their neighbours' counts and shares take in part of that weight.", "The empty d shell of Ca is projected on for the shares, and not for the counts.", "The d shell of Ca is wide enough to take in part of the neighbours' states, so its weight at the Fermi level can be too high."], "values": {"filled_shells": {"Pd 4d": {"electrons_per_atom": 9.3, "centre_eV": -3.41, "lower_mark_eV": -4.6, "upper_mark_eV": -2.4}, "Ga 4s": {"electrons_per_atom": 1.2, "centre_eV": -6.36, "lower_mark_eV": -9.2, "upper_mark_eV": -2.1}, "Ga 4p": {"electrons_per_atom": 2.6, "centre_eV": -2.77, "lower_mark_eV": -7.1, "upper_mark_eV": -0.5}}, "states_at_the_fermi_level_per_eV_per_atom": 0.39, "mean_states_per_eV_per_atom_in_ranges_from_the_fermi_level": {"−1.5 to 0 eV": 0.43, "−0.3 to 0 eV": 0.36, "0 to 0.3 eV": 0.37, "0 to 1.5 eV": 0.41}, "shares_at_the_fermi_level_percent": {"Ga 4p": 51, "Ca 3d": 25, "Pd 4d": 10, "Ga 4s": 7, "the rest": 7}, "states_at_the_fermi_level_per_eV_per_atom_of_its_element": {"Ca 3d": 0.29, "Pd 4d": 0.24, "Ga 4s": 0.056, "Ga 4p": 0.4}}, "structure": {"cell": {"a": 5.54, "c": 8.778}, "sites": [["Ca", "4f", "1/3", "2/3", 0.0581], ["Pd", "2a", 0, 0, 0], ["Ga", "6h", 0.8353, 0.6706, 0.25]], "relaxed_in": "r²SCAN", "starting_structure": "a calculated one from the Alexandria database"}, "ground_state": {"method": "r²SCAN", "program": "our DFT code", "energy_above_hull_meV_per_atom": 24, "magnetic_order": "none"}, "notes_on_the_results": {"notes": ["Within 1.5 eV of the Fermi level the density of states, per eV and atom and averaged over about 0.1 eV, is highest (0.61) at +1.35 eV. Within 1.5 eV of the Fermi level it is lowest (0.27) at +0.55 eV.", "The remaining notes are on the crystal's structure and ground state.", "The crystal lies 24 meV per atom above another structure of this formula, one from Alexandria in space group Cm."]}, "run_times": {"this_property": ["Our DFT code, r²SCAN single point with density of states, 2 runs (12 atoms, 256 k-points, 1,568-point k-mesh for the density of states): 12 to 21 s each on 16 vCPUs (AMD EPYC).", "Of these, the runs added for the analysis of the shells (methods run: r²SCAN) used 3.2 vCPU-minutes.", "Of these, the runs added for the analysis of the Fermi level (methods run: r²SCAN) used 5.6 vCPU-minutes.", "A calculation may also rest on runs that weren't added for it."]}}